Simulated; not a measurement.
{"material": "LaRh₂ on H-terminated diamond(001)", "family": "contacts to diamond", "design": {"semiconductor": "diamond", "face": "(001)", "contact": "LaRh2", "termination": "H"}, "name": "LaRh₂ on H-terminated diamond(001)", "semiconductor": "diamond", "semiconductor_face": "(001)", "contact": "LaRh2", "contact_structure": "relaxed from COD 1539384", "contact_space_group": "Fd-3m", "spin": "none, so any magnetic order is left out", "terminating_element": "H", "segregated_element": null, "method": "Periodic cells of alternating semiconductor and contact, each with two interfaces and its own orientation of the contact, which takes the strain. The learned potential PET-MAD chose each cell's endings and arrangement. Our DFT code then relaxed all but the semiconductor's middle in r²SCAN (PAW, 480 eV). A barrier joins r²SCAN's Fermi level to the bulk's HSE06 band edges through the electrostatic potential in that middle, with spin–orbit coupling in the valence edge. It and the interface energy are means of the cell's two interfaces. The interface energy is against the bulk semiconductor and the strained contact, whose strain energy is the learned potential's, at the chemical potentials given, which are in the middle of any range that is left free, and against the pure element for any added atoms. That with no reservoir has each cell at the potentials that favour it least, of those that the two crystals allow. A relaxation has settled once its forces are under 0.12 eV/Å and the next step promises under 0.03 eV, or once they are under 0.35 eV/Å and two steps have gained under 0.03 eV.", "check_against_measurements": {"summary": "This method failed its comparison with measurements on such contacts. Against published hole barriers of 38 contacts on bare or terminated diamond, it was 0.62 eV off (root mean square), and 0.31 eV too high on average. The difference between two contacts or terminations was 0.66 eV off, which ties with the 0.67 eV of predicting none. Compounds and interface energies are unchecked. That comparison came before terminated faces were made to keep their order, and a rerun of most of those cases was no better. The calculated gap is 5.30 eV, against a measured 5.47 (as quoted by Baumann and Nemanich, Journal of Applied Physics 83, 2072, 1998). So these values are this method's, and aren't known to be a real contact's.", "properties": {}}, "notes": ["with one cell, the barrier is that of the arrangement found, and another search could give a different one", "every interface is clean and at 0 K; the search lets the outer 3 to 4 Å of each crystal mix, which for a reactive metal can take up most or all of the contact, as that may be only 11 Å thick", "the search is short and can miss the lowest arrangement, and the barriers have no image lowering or band bending", "the k-mesh is shifted to leave out the zone's centre, so states at a band's very edge aren't sampled; a negative barrier means that the Fermi level lies in the band, and its size is rough", "VASP supplied the band edges' small steps from the k-mesh to the true extrema, and the spin–orbit shift", "each face has one terminating atom for each of its outer atoms, and the search favoured arrangements that keep that layer on it under the contact"], "electron_barrier_eV": 3.15, "hole_barrier_eV": 2.14, "hse06_band_gap_eV": 5.3, "interface_energy_J_per_m2": 1.38, "interface_energy_with_no_reservoir_J_per_m2": 1.62, "values_are": "means over the cells", "cells_without_a_result": 0, "barrier_standard_error_eV": 0.14, "barrier_standard_error_is": "from the 0.14 eV by which such a contact's cells usually scatter", "chemical_potentials_against_the_elements_eV": {"C": 0.0, "La": -1.1, "Rh": -0.55}, "cells": [{"contact_face": "(110)", "contact_strains_percent": [-1.3, -6.9], "area_angstrom2": 38.0, "formula": "C120H12La10Rh18", "electron_barrier_eV": 3.15, "hole_barrier_eV": 2.14, "interface_energy_J_per_m2": 1.38, "rough_electron_barriers_at_the_semiconductors_upper_and_lower_faces_from_the_field_in_its_middle_eV": [3.25, 3.06], "k_mesh": [6, 4, 1], "largest_force_eV_per_angstrom": 0.293, "relaxation_settled": true, "thickest_mixed_layer_angstrom": 0.0, "contact_atoms": 28, "contact_atoms_over_3.6_angstrom_from_the_semiconductors": 28, "structure_from_the_learned_potential": {"lattice_angstrom": [[5.035, 0.0, 0.0], [0.0, 7.553, 0.0], [0.133, -2.623, 35.735]], "species": ["Rh", "La", "Rh", "La", "Rh", "Rh", "Rh", "Rh", "La", "La", "H", "H", "H", "H", "H", "H", "C", "C", "C", "C", "C", "C", "C", "C", "C", "C", "C", "C", "C", "C", "C", "C", "C", "C", "C", "C", "C", "C", "C", "C", "C", "C", "C", "C", "C", "C", "C", "C", "C", "C", "C", "C", "C", "C", "C", "C", "C", "C", "C", "C", "C", "C", "C", "C", "C", "C", "C", "C", "C", "C", "C", "C", "C", "C", "C", "C", "C", "C", "C", "C", "C", "C", "C", "C", "C", "C", "C", "C", "C", "C", "C", "C", "C", "C", "C", "C", "C", "C", "C", "C", "C", "C", "C", "C", "C", "C", "C", "C", "C", "C", "C", "C", "C", "C", "C", "C", "C", "C", "C", "C", "C", "C", "C", "C", "C", "C", "C", "C", "C", "C", "C", "C", "C", "C", "C", "C", "H", "H", "H", "H", "H", "H", "La", "La", "Rh", "Rh", "Rh", "Rh", "Rh", "Rh", "La", "La", "Rh", "Rh", "Rh", "Rh", "La", "La", "Rh", "Rh"], "cartesian_positions_angstrom": [[1.395, 5.338, -13.744], [0.135, 0.57, -13.644], [3.916, 5.362, -13.628], [2.667, 2.671, -13.557], [2.671, 7.353, -12.374], [0.134, 3.563, -12.107], [0.172, 6.345, -11.4], [1.282, 1.487, -10.89], [2.522, 4.995, -10.843], [3.929, 1.217, -10.089], [5.022, 5.045, -8.06], [2.492, 2.531, -8.048], [2.49, 5.032, -8.03], [0.042, 2.549, -8.041], [2.478, 7.528, -8.044], [0.05, 7.506, -8.037], [4.592, 2.521, -7.05], [4.588, 5.035, -7.052], [4.593, -0.007, -7.051], [2.966, 2.518, -7.05], [2.968, 5.033, -7.037], [2.966, 7.554, -7.052], [4.944, 3.78, -6.237], [4.946, 6.29, -6.238], [4.945, 1.255, -6.245], [2.608, 6.297, -6.239], [2.614, 1.259, -6.244], [2.609, 3.776, -6.236], [1.259, 3.774, -5.422], [1.262, 1.254, -5.427], [1.26, 6.295, -5.426], [3.777, 6.296, -5.252], [3.781, 1.257, -5.258], [3.778, 3.776, -5.253], [1.259, 2.516, -4.492], [1.257, -0.0, -4.493], [1.259, 5.035, -4.495], [3.778, 7.555, -4.402], [3.777, 5.033, -4.402], [3.776, 2.515, -4.406], [2.518, 0.0, -3.561], [2.518, 2.518, -3.561], [2.518, 5.036, -3.561], [0.0, 0.0, -3.561], [0.0, 2.518, -3.561], [0.0, 5.036, -3.561], [2.518, 1.259, -2.67], [2.518, 3.777, -2.67], [2.518, 6.294, -2.67], [0.0, 1.259, -2.67], [0.0, 3.777, -2.67], [5.036, 6.294, -2.67], [3.777, 6.294, -1.78], [3.777, 1.259, -1.78], [3.777, 3.777, -1.78], [1.259, 6.294, -1.78], [1.259, 1.259, -1.78], [1.259, 3.777, -1.78], [3.777, 7.553, -0.89], [3.777, 2.518, -0.89], [3.777, 5.036, -0.89], [1.259, 7.553, -0.89], [1.259, 2.518, -0.89], [1.259, 5.036, -0.89], [0.0, 5.036, 0.0], [0.0, 0.0, 0.0], [0.0, 2.518, 0.0], [2.518, 5.036, 0.0], [2.518, 0.0, 0.0], [2.518, 2.518, 0.0], [0.0, 6.294, 0.89], [0.0, 1.259, 0.89], [0.0, 3.777, 0.89], [2.518, 6.294, 0.89], [2.518, 1.259, 0.89], [2.518, 3.777, 0.89], [1.259, 3.777, 1.78], [1.259, 6.294, 1.78], [1.259, 1.259, 1.78], [3.777, 3.777, 1.78], [3.777, 6.294, 1.78], [3.777, 1.259, 1.78], [1.259, 5.036, 2.67], [1.259, 7.553, 2.67], [1.259, 2.518, 2.67], [3.777, 5.036, 2.67], [3.777, 7.553, 2.67], [3.777, 2.518, 2.67], [2.518, 2.518, 3.561], [2.518, 5.036, 3.561], [2.518, 0.0, 3.561], [5.036, 2.518, 3.561], [5.036, 5.036, 3.561], [5.036, 0.0, 3.561], [2.515, 6.294, 4.444], [2.517, 3.777, 4.441], [2.517, 1.259, 4.441], [-0.002, 6.295, 4.453], [5.034, 3.775, 4.451], [-0.001, 1.259, 4.45], [3.761, 6.294, 5.338], [1.271, 6.297, 5.337], [3.762, 3.776, 5.334], [3.762, 1.26, 5.333], [1.271, 3.776, 5.334], [1.271, 1.261, 5.334], [3.76, 2.518, 6.222], [1.273, 7.556, 6.223], [3.759, 7.556, 6.225], [1.273, 2.517, 6.221], [3.759, 5.032, 6.223], [1.27, 5.035, 6.222], [-0.002, 2.518, 7.058], [5.035, 0.002, 7.06], [5.031, 5.034, 7.061], [2.516, 2.522, 7.164], [2.516, 0.005, 7.167], [2.515, 5.037, 7.166], [5.035, 6.295, 7.912], [-0.0, 1.261, 7.914], [-0.002, 3.777, 7.912], [2.516, 3.778, 8.089], [2.518, 6.297, 8.09], [2.517, 1.265, 8.09], [3.869, 6.297, 8.9], [3.866, 3.781, 8.9], [1.166, 3.782, 8.901], [1.164, 6.298, 8.9], [1.167, 1.261, 8.901], [3.865, 1.259, 8.903], [4.228, 2.52, 9.7], [0.804, 2.523, 9.698], [0.806, 0.004, 9.708], [4.226, 7.553, 9.709], [4.227, 5.038, 9.711], [0.811, 5.038, 9.708], [3.787, 2.524, 10.713], [1.237, 2.523, 10.714], [1.223, 7.539, 10.724], [3.782, 5.059, 10.718], [3.811, 7.536, 10.726], [1.259, 5.056, 10.712], [-0.035, 4.021, 13.383], [2.498, 1.432, 13.457], [3.673, 6.773, 13.678], [1.158, 6.22, 13.709], [2.779, 4.578, 14.926], [0.243, 0.807, 14.993], [1.496, 2.733, 16.284], [4.012, 2.686, 16.307], [0.268, 5.434, 16.46], [2.783, 7.502, 16.467], [0.276, 0.858, 17.829], [2.78, 4.566, 17.805], [4.036, 6.501, 19.232], [1.516, 6.485, 19.255], [0.253, 3.685, 19.252], [2.778, 1.694, 19.238], [2.786, 4.563, 20.556], [0.263, 0.836, 20.65]]}, "structure_relaxed_in_r2scan": {"lattice_angstrom": [[5.035, 0.0, 0.0], [0.0, 7.553, 0.0], [0.164, -2.599, 35.985]], "species": ["Rh", "La", "Rh", "La", "Rh", "Rh", "Rh", "Rh", "La", "La", "H", "H", "H", "H", "H", "H", "C", "C", "C", "C", "C", "C", "C", "C", "C", "C", "C", "C", "C", "C", "C", "C", "C", "C", "C", "C", "C", "C", "C", "C", "C", "C", "C", "C", "C", "C", "C", "C", "C", "C", "C", "C", "C", "C", "C", "C", "C", "C", "C", "C", "C", "C", "C", "C", "C", "C", "C", "C", "C", "C", "C", "C", "C", "C", "C", "C", "C", "C", "C", "C", "C", "C", "C", "C", "C", "C", "C", "C", "C", "C", "C", "C", "C", "C", "C", "C", "C", "C", "C", "C", "C", "C", "C", "C", "C", "C", "C", "C", "C", "C", "C", "C", "C", "C", "C", "C", "C", "C", "C", "C", "C", "C", "C", "C", "C", "C", "C", "C", "C", "C", "C", "C", "C", "C", "C", "C", "H", "H", "H", "H", "H", "H", "La", "La", "Rh", "Rh", "Rh", "Rh", "Rh", "Rh", "La", "La", "Rh", "Rh", "Rh", "Rh", "La", "La", "Rh", "Rh"], "cartesian_positions_angstrom": [[1.37, 5.313, -13.968], [0.121, 0.567, -13.909], [3.896, 5.332, -13.814], [2.661, 2.633, -13.837], [2.681, 7.354, -12.667], [0.084, 3.488, -12.346], [0.204, 6.334, -11.581], [1.357, 1.432, -11.081], [2.347, 4.956, -11.036], [3.924, 1.279, -10.37], [5.013, 5.04, -8.071], [2.506, 2.52, -8.057], [2.523, 5.037, -8.054], [0.016, 2.536, -8.054], [2.504, 7.543, -8.06], [0.008, 7.534, -8.054], [4.59, 2.523, -7.056], [4.591, 5.032, -7.06], [4.588, -0.0, -7.053], [2.963, 2.52, -7.056], [2.967, 5.035, -7.05], [2.961, 7.55, -7.058], [4.947, 3.778, -6.24], [4.942, 6.29, -6.245], [4.948, 1.262, -6.247], [2.604, 6.293, -6.242], [2.609, 1.258, -6.248], [2.607, 3.778, -6.241], [1.26, 3.776, -5.432], [1.261, 1.258, -5.431], [1.254, 6.297, -5.432], [3.775, 6.299, -5.256], [3.779, 1.257, -5.259], [3.777, 3.774, -5.254], [1.259, 2.519, -4.501], [1.259, -0.001, -4.498], [1.258, 5.036, -4.503], [3.776, 7.555, -4.404], [3.777, 5.037, -4.41], [3.776, 2.514, -4.406], [2.518, 0.0, -3.561], [2.518, 2.518, -3.561], [2.518, 5.036, -3.561], [0.0, 0.0, -3.561], [0.0, 2.518, -3.561], [0.0, 5.036, -3.561], [2.518, 1.259, -2.67], [2.518, 3.777, -2.67], [2.518, 6.294, -2.67], [0.0, 1.259, -2.67], [0.0, 3.777, -2.67], [5.036, 6.294, -2.67], [3.777, 6.294, -1.78], [3.777, 1.259, -1.78], [3.777, 3.777, -1.78], [1.259, 6.294, -1.78], [1.259, 1.259, -1.78], [1.259, 3.777, -1.78], [3.777, 7.553, -0.89], [3.777, 2.518, -0.89], [3.777, 5.036, -0.89], [1.259, 7.553, -0.89], [1.259, 2.518, -0.89], [1.259, 5.036, -0.89], [0.0, 5.036, 0.0], [0.0, 0.0, 0.0], [0.0, 2.518, 0.0], [2.518, 5.036, 0.0], [2.518, 0.0, 0.0], [2.518, 2.518, 0.0], [0.0, 6.294, 0.89], [0.0, 1.259, 0.89], [0.0, 3.777, 0.89], [2.518, 6.294, 0.89], [2.518, 1.259, 0.89], [2.518, 3.777, 0.89], [1.259, 3.777, 1.78], [1.259, 6.294, 1.78], [1.259, 1.259, 1.78], [3.777, 3.777, 1.78], [3.777, 6.294, 1.78], [3.777, 1.259, 1.78], [1.259, 5.036, 2.67], [1.259, 7.553, 2.67], [1.259, 2.518, 2.67], [3.777, 5.036, 2.67], [3.777, 7.553, 2.67], [3.777, 2.518, 2.67], [2.518, 2.518, 3.561], [2.518, 5.036, 3.561], [2.518, 0.0, 3.561], [5.036, 2.518, 3.561], [5.036, 5.036, 3.561], [5.036, 0.0, 3.561], [2.516, 6.294, 4.448], [2.518, 3.777, 4.446], [2.517, 1.259, 4.446], [-0.0, 6.295, 4.456], [5.035, 3.776, 4.454], [0.0, 1.259, 4.454], [3.762, 6.293, 5.343], [1.272, 6.291, 5.343], [3.763, 3.774, 5.34], [3.763, 1.26, 5.339], [1.272, 3.778, 5.34], [1.272, 1.259, 5.341], [3.762, 2.517, 6.231], [1.272, 7.553, 6.228], [3.76, 7.556, 6.228], [1.274, 2.519, 6.228], [3.759, 5.032, 6.229], [1.272, 5.033, 6.233], [0.002, 2.518, 7.069], [5.034, 0.005, 7.066], [5.032, 5.037, 7.068], [2.516, 2.514, 7.176], [2.516, 0.003, 7.173], [2.517, 5.037, 7.179], [5.031, 6.297, 7.914], [0.001, 1.261, 7.923], [-0.001, 3.777, 7.919], [2.517, 3.773, 8.1], [2.513, 6.299, 8.102], [2.521, 1.258, 8.104], [3.866, 6.292, 8.908], [3.865, 3.782, 8.91], [1.169, 3.774, 8.909], [1.16, 6.296, 8.909], [1.173, 1.262, 8.912], [3.868, 1.257, 8.915], [4.23, 2.522, 9.712], [0.813, 2.519, 9.72], [0.808, 0.005, 9.717], [4.227, 7.549, 9.719], [4.222, 5.037, 9.725], [0.806, 5.032, 9.715], [3.801, 2.52, 10.727], [1.24, 2.522, 10.737], [1.218, 7.536, 10.734], [3.782, 5.061, 10.732], [3.818, 7.53, 10.737], [1.24, 5.053, 10.724], [-0.064, 4.022, 13.371], [2.468, 1.445, 13.474], [3.572, 6.818, 13.639], [1.064, 6.163, 13.647], [2.746, 4.565, 14.953], [0.218, 0.788, 15.024], [1.565, 2.672, 16.293], [4.084, 2.723, 16.32], [0.273, 5.441, 16.442], [2.798, 7.462, 16.463], [0.298, 0.845, 17.832], [2.779, 4.558, 17.808], [4.055, 6.481, 19.199], [1.536, 6.477, 19.294], [0.284, 3.66, 19.24], [2.799, 1.712, 19.201], [2.82, 4.54, 20.562], [0.268, 0.847, 20.64]]}}], "notes_on_the_results": {"notes": ["the search could add or remove atoms at the chemical potentials given, as if from a reservoir, and the interface energy includes what that gained; had the two crystals been their only source, with pure elements left over, the same cells would give 1.62 J/m², or less if those elements reacted in turn"]}, "run_times": ["structure search with the learned potential PET-MAD, 2 runs (111 to 160 atoms): 870 to 1,915 s each on 16 vCPUs (AMD EPYC).", "r²SCAN relaxation in our DFT code (160 atoms): 215 s on 16 vCPUs (AMD EPYC).", "r²SCAN single point in our DFT code (160 atoms): 307 s on 16 vCPUs (AMD EPYC)."]}